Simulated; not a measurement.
{"material": "amorphous Sb₁₉Si₁₈Te₆₃", "nominal_atomic_percent": {"Sb": 19.0, "Si": 18.0, "Te": 63.0}, "how_its_cells_were_made": "A learned potential (a NEP) cooled 6 melts of about 100 atoms (starting temperature 1200 K) at 0.7 K/ps, under 0.3 GPa, and another, PET-MAD, annealed them. VASP, in r²SCAN+rVV10 without spin, then relaxed each glass's atoms and volume at 0 K. The melts were cooled under a load, which was chosen to bring six trial glasses near their measured densities. So fast a quench leaves more disorder than a real glass has, and the composition may really crystallise or unmix.", "cell": "Number 3 of 6. One cell's values scatter about the glass's.", "atoms_in_the_cell": {"Sb": 18, "Si": 18, "Te": 62}, "structure": {"method": "A learned potential's quench, last relaxed in r²SCAN+rVV10 by our DFT code.", "cubic_cell_side_angstrom": 15.05, "positions_angstrom": {"Sb": [[13.0, 9.61, 2.45], [14.26, 2.85, 13.1], [3.63, 2.75, 2.75], [11.19, 2.38, 1.28], [3.52, 2.05, 14.94], [8.66, 1.77, 11.97], [8.68, 9.41, 14.37], [12.18, 4.61, 11.31], [14.15, 4.24, 5.25], [3.09, 4.63, 5.79], [8.36, 13.4, 14.48], [12.6, 12.28, 6.29], [4.75, 11.0, 0.73], [12.56, 14.92, 10.68], [13.6, 1.36, 2.7], [8.35, 14.45, 8.91], [9.21, 8.23, 7.99], [1.26, 14.29, 12.41]], "Si": [[11.31, 13.88, 3.12], [7.76, 4.01, 2.67], [7.44, 7.79, 11.15], [2.91, 5.57, 11.62], [0.14, 9.82, 5.89], [6.72, 7.08, 4.66], [1.0, 7.96, 4.7], [11.49, 5.32, 7.5], [3.02, 0.57, 5.53], [8.8, 12.58, 5.91], [5.16, 5.56, 12.33], [3.19, 8.4, 3.86], [0.76, 7.45, 13.22], [12.04, 6.28, 14.64], [5.29, 13.58, 6.67], [6.36, 7.54, 2.39], [4.33, 14.53, 14.97], [0.46, 11.71, 9.25]], "Te": [[9.65, 8.87, 11.61], [4.34, 5.17, 8.38], [14.64, 7.33, 2.73], [8.84, 8.35, 5.18], [5.66, 8.01, 12.99], [12.15, 0.95, 13.35], [6.47, 11.83, 5.25], [15.0, 1.35, 10.57], [6.7, 1.99, 1.62], [1.59, 2.31, 6.7], [3.1, 10.81, 3.25], [13.42, 12.66, 12.25], [8.99, 5.33, 7.96], [6.74, 11.29, 13.23], [6.89, 1.79, 9.79], [9.43, 0.06, 1.98], [10.95, 7.83, 1.26], [5.89, 13.11, 9.06], [2.79, 13.34, 6.55], [1.34, 4.41, 2.92], [3.95, 6.96, 1.9], [7.74, 5.95, 1.02], [3.5, 1.03, 11.73], [14.25, 10.55, 0.07], [13.31, 7.55, 12.82], [1.51, 9.14, 14.95], [1.88, 7.79, 10.97], [9.75, 11.69, 8.04], [0.67, 1.26, 14.99], [2.37, 12.22, 10.75], [8.77, 0.05, 6.11], [14.8, 11.79, 4.38], [5.87, 3.64, 13.78], [7.26, 5.22, 10.9], [14.48, 13.71, 8.09], [1.73, 5.17, 13.85], [6.65, 4.57, 4.89], [10.31, 11.69, 4.01], [13.48, 4.54, 0.65], [5.52, 14.47, 12.74], [7.17, 9.88, 2.08], [10.19, 5.24, 13.24], [10.55, 2.64, 10.01], [12.72, 3.12, 7.54], [5.52, 0.93, 5.82], [2.3, 0.3, 3.14], [0.8, 6.18, 6.61], [13.33, 13.81, 1.58], [9.47, 14.05, 11.82], [12.19, 0.29, 4.99], [10.42, 11.55, 15.0], [12.1, 6.28, 5.25], [5.76, 13.47, 1.73], [2.37, 12.97, 14.94], [12.49, 6.7, 9.36], [13.54, 10.6, 10.4], [4.67, 7.91, 5.9], [10.08, 3.63, 3.56], [6.6, 8.68, 8.95], [12.9, 9.47, 6.92], [2.43, 3.83, 9.87], [1.78, 10.07, 7.8]]}}, "density": {"method": "The volume that VASP's r²SCAN+rVV10 gave after the learned potential's quench.", "known_error": "It was about 4% under the measured density in 32 chalcogenide glasses and films.", "g_per_cm3": 5.17}, "thermal_conductivity": {"method": "Calculated by the harmonic theory of Allen and Feldman, in r²SCAN+rVV10 without spin, by our plane-wave PAW DFT code. That relaxed the cell's atoms again at its volume, to 0.003 eV/Å, and found its force constants by perturbation theory, at 300 eV and Γ. They were interpolated to 4×4×4 wavevectors. The long-ranged forces of the Born charges are left out in this cell, where the filled and empty levels at that k-point, which may be a defect's, lie within 0.5 eV, and the levels there are smeared by 0.05 eV. A mode's diffusivity sums its couplings to the others by the heat flux, and we gave that sum's delta function a Gaussian's standard deviation of 0.3 meV, which is four spacings of the lower half of the modes. The modes have Bose–Einstein statistics, and the structure is frozen at every temperature. Anharmonicity, the long free paths of sound waves, any electrons' heat and a film's interfaces are left out.", "known_error": "It usually reads low, and it failed its check on changes. For about 35 chalcogenide glasses and films at room temperature, it gave a median of about 0.75 of the measured value, and 0.6 to 1.15 for eight in ten. Most bulk selenides read about 0.7, as did Ge₂Sb₂Te₅, the best-measured film, while one laboratory's films and two Te-rich glasses mostly read high. It followed the changes among bulk Ge–Ga–Se glasses, but among like tellurides it did worse than assuming none. Other temperatures are unchecked, and many such glasses soften or crystallise below 600 K.", "at_300_k_w_per_m_k": 0.138, "along_x_y_and_z_at_300_k_w_per_m_k": [0.143, 0.137, 0.135], "by_temperature_w_per_m_k": {"100 K": 0.13, "150 K": 0.135, "200 K": 0.137, "250 K": 0.138, "300 K": 0.138, "400 K": 0.139, "500 K": 0.139, "600 K": 0.139}}, "run_times": ["r²SCAN+rVV10 relaxation, perturbation theory and Allen–Feldman sums in our DFT code (98 atoms): 891 s on 16 vCPUs (AMD EPYC)."]}